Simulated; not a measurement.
{"formula": "Ba7Sr5Mo4N16", "space_group": "P2_1", "property": "spin–orbit splittings at the band edges", "method": {"name": "r²SCAN with spin–orbit coupling", "program": "dft", "known_error": "In our tests on 11 semiconductors with no atom heavier than tellurium, r²SCAN's split-off energies were typically 5% under the measured ones (in Carrier and Wei, arXiv:cond-mat/0403409), while its gaps are usually too narrow, and its spin splittings have had only one test against measurement (Sakano et al., arXiv:1205.3005)."}, "notes": ["The bands, and so the gap, were made self-consistent with spin–orbit coupling, with no atom moved.", "Coordinates of k are in the reciprocal axes of the conventional cell.", "The remaining notes are on the crystal's structure and ground state.", "The gap in r²SCAN is typically 20 to 30% too narrow, by our tests."], "structure": {"cell": {"a": 10.016, "b": 10.613, "c": 12.015, "beta": 90.1}, "sites": [["Ba", "2a", 0.0509, 0, 0.379], ["Ba", "2a", 0.054, 0.5018, 0.1168], ["Ba", "2a", 0.1228, 0.8022, 0.6436], ["Ba", "2a", 0.3743, 0.7432, 0.3524], ["Ba", "2a", 0.3774, 0.2446, 0.1466], ["Ba", "2a", 0.4391, 0.0455, 0.8841], ["Ba", "2a", 0.4441, 0.5441, 0.616], ["Sr", "2a", 0.1278, 0.3065, 0.863], ["Sr", "2a", 0.2173, 0.3953, 0.3945], ["Sr", "2a", 0.2169, 0.8973, 0.1049], ["Sr", "2a", 0.2833, 0.1491, 0.6057], ["Sr", "2a", 0.2824, 0.6486, 0.8967], ["Mo", "2a", 0.0428, 0.6764, 0.3813], ["Mo", "2a", 0.0472, 0.1752, 0.1119], ["Mo", "2a", 0.4497, 0.3685, 0.8842], ["Mo", "2a", 0.4531, 0.8681, 0.6157], ["N", "2a", 0.05, 0.5417, 0.827], ["N", "2a", 0.0559, 0.0475, 0.6837], ["N", "2a", 0.0679, 0.779, 0.9693], ["N", "2a", 0.0715, 0.2785, 0.5354], ["N", "2a", 0.1207, 0.7778, 0.2729], ["N", "2a", 0.1252, 0.2736, 0.2225], ["N", "2a", 0.1744, 0.6137, 0.4773], ["N", "2a", 0.1784, 0.1164, 0.0145], ["N", "2a", 0.3218, 0.4317, 0.9823], ["N", "2a", 0.3242, 0.9312, 0.5182], ["N", "2a", 0.3641, 0.2678, 0.7793], ["N", "2a", 0.3716, 0.7655, 0.7216], ["N", "2a", 0.4304, 0.2666, 0.4658], ["N", "2a", 0.4325, 0.7655, 0.0358], ["N", "2a", 0.4482, 0.4959, 0.3165], ["N", "2a", 0.4506, 0.9958, 0.1828]], "relaxed_in": "r²SCAN", "starting_structure": "a calculated one from the Materials Project"}, "values": {"r²SCAN_gap_without_the_coupling_eV": 2.42, "r²SCAN_gap_with_the_coupling_eV": 2.42, "valence_top_at": "Γ", "conduction_bottom_at": "near k = (0, 0, 0.33)", "valence_spin_splitting_meV": 0, "valence_spin_splitting_coefficient_α_eV_Å": "under 0.05", "conduction_spin_splitting_meV": 1, "conduction_spin_splitting_coefficient_α_eV_Å": "under 0.05"}, "ground_state": {"method": "r²SCAN", "program": "dft", "energy_above_hull_meV_per_atom": 0, "magnetic_order": "none"}, "notes_on_the_results": {"notes": ["Without the coupling, neither edge is a threefold level that lies clear of the other bands, so no split-off energy is given.", "Spins at the valence edge: the band's two branches lie within 1 meV of each other. Near Γ they have no splitting that is linear in k, or one with a coefficient under 0.05 eV Å. The fit gives about 0.031, which is too small to be resolved here.", "Spins at the conduction edge: the band's two branches lie 1.4 meV apart. The edge lies 0.087 Å⁻¹ from the zone-boundary point k = (0, 0, 0.5), where time reversal makes them meet, and under 1 meV lower than the band there. Near that point they have no splitting that is linear in k, or one with a coefficient under 0.05 eV Å. The fit gives about 0.014, which is too small to be resolved here."]}, "run_times": {"this_property": ["r²SCAN+SOC single point with band energies (64 atoms, 8 k-points, with a search for the band edges over many further k-points): 25 min on 16 vCPUs (Intel Xeon)."]}}